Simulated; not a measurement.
{"film": "amorphous In–Ga–Zn oxide (In:Ga:Zn = 5:1:3)", "defect": "one H in an oxygen vacancy", "method": "Plane-wave PAW DFT in VASP 6.6.1, with the potentials In_d, Ga_d_GW, Zn, O and H, at 450 eV, in a periodic amorphous cell of about 72 metal atoms, made self-consistent at the one k-point (¼, ¼, ¼). Each run begins with a rough one in PBEsol, which in a charged cell gives a BRMIX warning, as it starts from neutral atoms. Every run is a single point at a structure that r²SCAN relaxed in our DFT code, in a cell that a learned potential had quenched. A defect's structure is a minimum from a search about one site. It needn't be the lowest there, nor its charge the stable one. The cell has one defect for about 100 O, and a uniform background cancels any charge. Its O are matched to the perfect film's by the least movement, which also names any vacant site, and a distance from the defect is from the nearest of that site and its H. r²SCAN and LAK are meta-GGAs, and HSE06 is a screened hybrid. A shift is a core electron's binding energy, as XPS sees it, less its element's mean in the perfect cell. An initial-state shift has no hole, and is that of the depth of r²SCAN's 1s level, for the metals too. A shift with the hole comes from the cost in total energy of taking an electron from one atom's O 1s, In 3d, Ga 2p or Zn 2p shell and out of the cell, while the valence electrons relax, without spin, and the atoms and the other core electrons are held. That cost less the 1s level's depth is set against its mean over eight O, or two atoms of that metal, drawn at random from the perfect cell, and the difference is added to the initial-state shift. A defect's cell is aligned with the perfect one on the levels of the half of the atoms that lie furthest from the defect. The atoms described are any hydroxyl's O, the nearest metal to any H on metal and, where electrons are trapped, the nearby metal or pair of metals whose spheres gain most s electrons in r²SCAN. Beside an H, those must also match the metals that hold the electrons in our DFT code. If that leaves no O or no metal, the most changed one is added, which is that within 4 Å whose 1s level the defect moves most, up or down. In, Ga and Zn count as bonded to O within 2.65, 2.35 and 2.5 Å, and to H within 2.45, 2.2 and 2.25, and H to O within 1.3.", "film's_making": "The film is modelled by 6 cubic, periodic and stoichiometric cells of 168 atoms, with no surface and no hydrogen of their own. A learned potential cooled each from a melt, at 10 K/ps from 1,900 to 700 K, at no pressure. 2 more of this film's cells were dropped for beginning to crystallise. r²SCAN relaxed the cells to zero pressure, though a cube keeps a shear stress of about 1 GPa, and aged them: it put a vacancy (neutral, and +2) or a proton at each O, or a hydride beside each metal atom, relaxed, undid that and relaxed again, and kept any form that was over 0.04 eV lower with no O–O or metal–metal bond. A wider search can still find lower ones. A sputtered or ALD film isn't made so, and its structure may differ.", "known_errors": "An initial-state shift can have the wrong sign beside a defect: in our first 450 or so defects, r²SCAN's hole added 0.4 to 1.0 eV at a hydroxyl, and took 0.3 to 1.0 eV from a metal with trapped electrons, 0.2 ± 0.1 from a hydride's metal and 0.1 ± 0.2 from an O beside a vacancy. Beside a charged defect that was alone, with no free carriers, the shifts would be roughly 0.2 eV higher for each positive charge and lower for each negative one, which can be 100% of them, and that isn't added. The few drawn atoms leave the zero of the shifts with a hole unsure by about 0.04 eV, or 8% of a shift of 0.5 eV. In five defects' cells, a cutoff of 600 eV or four k-points moved r²SCAN's shifts by at most 0.01 eV, or 2% of their mean size. Between gases, such shifts were within about 5% of those of PySCF with all electrons, though each metal had only two or three gases. No larger cell was tried, and no second code has repeated a film.", "lab_check": "Against hydroxyls' measured O 1s shifts in eight crystalline hydroxides and oxyhydroxides, r²SCAN's were 14% (0.16 eV) off on average, mostly too small, which passes our bar of 25%. LAK's and HSE06's were 12% off. In amorphous InGaZnO₄, ZnGa₂O₄ and ZnAl₂O₄, seven separations of O 1s from a metal's line, less the same in that metal's own oxide, were 92% (0.23 eV) off in r²SCAN, which misses that bar, though the sources themselves scatter by 0.1 to 0.3 eV. The shifts of metal–metal bonds in GaSe and InSe had the right sign and were 33% too small, but are too few for a test. No shift at a vacancy or a hydride was checked.", "series": "XPS shifts: single H atoms in oxygen vacancies in amorphous In–Ga–Zn oxide (In:Ga:Zn = 5:1:3)", "cell": {"name": "cell 5, site 83", "atoms_with_no_defect": "In40 Ga8 Zn24 O96", "side_Å": 12.97, "film's_density_g/cm³": 6.31}, "charge": "+1", "hydrogen_is": "H on metal", "metals_about_the_vacant_site_in_the_perfect_film": "InGaZn", "atoms_within_4_Å_of_the_defect_or_described_below,_by_their_numbers_in_this_cell,_xyz_in_Å": "the vacant site: 0.18 -0.09 0.05; H 167: 0.00 0.00 0.00; Ga 47: -1.23 -1.03 -0.38; Zn 48: -0.03 1.56 0.77; In 10: 2.40 -0.20 -0.50; O 126: 1.82 1.78 0.26; O 158: -1.05 -2.29 0.92; O 160: -2.72 0.00 -0.36; O 95: 1.92 -2.28 -0.47; O 136: -0.96 -1.77 -2.05; O 98: 1.72 0.36 -2.37; O 150: -1.36 2.77 0.01; O 91: 3.01 -0.50 1.52; O 121: -0.92 1.16 -2.88; O 99: -0.71 1.85 2.58; Zn 69: 0.25 -0.59 -3.30; In 20: 0.81 -3.35 1.09; In 17: -2.54 1.83 -1.53; Zn 63: 0.66 -2.98 -1.86; In 30: 0.91 2.21 -2.72; Zn 68: 2.75 1.55 2.07; O 149: 1.21 -2.39 2.93; Zn 61: 2.28 -0.88 3.28", "atoms": [{"line": "O 1s of atom 126", "is": "the most changed O within 4 Å", "neighbours_(and_how_many_O_each_metal_has)": "Zn at 1.93 Å (3 O), Zn at 2.05 Å (5 O), Ga at 2.06 Å (5 O), In at 2.19 Å (5 O)", "from_the_defect_Å": 2.49, "in_the_perfect_film": "Ga at 1.93 Å (5 O), Zn at 1.99 Å (4 O), Zn at 2.02 Å (5 O), In at 2.27 Å (6 O)", "moved_from_there_Å": 0.17, "initial-state_shift_in_r²SCAN_eV": 0.21, "of_which_the_change_from_the_perfect_film_eV": 0.41, "shift_with_the_hole_eV": {"r²SCAN": 0.12, "LAK": 0.11, "HSE06": 0.12}}, {"line": "Ga 2p of atom 47", "is": "the nearest metal to an H on metal", "neighbours": "O at 1.81, 1.82 and 1.85 Å; H at 1.65 Å; nearest metal Zn at 3.07 Å", "from_the_defect_Å": 1.65, "in_the_perfect_film": "O at 1.79, 1.83, 1.83 and 1.87 Å; nearest metal Zn at 3.07 Å", "moved_from_there_Å": 0.07, "initial-state_shift_in_r²SCAN_eV": 0.43, "of_which_the_change_from_the_perfect_film_eV": 0.85, "shift_with_the_hole_eV": {"r²SCAN": 0.25, "LAK": 0.25, "HSE06": 0.27}}], "other_atoms_within_4_Å": {"columns": "the atom (and its neighbours), its distance from the defect in Å, its initial-state shift in r²SCAN, and the change in that from the perfect film, in eV", "rows": ["Zn 48 (3 O and 1 H, was 4 O) 1.74 0.93 1.00", "In 10 (5 O, was 6 O) 2.29 0.14 0.59", "O 158 (InGaZn) 2.67 0.07 0.31", "O 160 (In2Ga) 2.75 0.17 0.14", "O 95 (In3Zn) 2.84 0.19 0.17", "O 136 (GaZn3) 2.88 0.54 0.20", "O 98 (In2Zn, was In2Zn2) 2.90 -0.02 0.10", "O 150 (In2Zn2) 3.09 0.29 0.07", "O 91 (In2Zn2) 3.22 -0.10 0.17", "O 121 (In2Zn2) 3.24 -0.31 0.01", "O 99 (In2Zn2) 3.25 0.41 0.13", "Zn 69 (5 O) 3.36 -0.06 -0.02", "In 20 (6 O) 3.48 -0.24 0.01", "In 17 (6 O) 3.49 -0.49 -0.02", "Zn 63 (4 O) 3.49 0.40 0.01", "In 30 (5 O) 3.62 0.10 0.05", "Zn 68 (5 O) 3.66 -0.14 0.07", "O 149 (In2Zn) 3.83 -0.09 -0.01", "Zn 61 (4 O) 3.94 0.12 0.01"]}, "initial-state_shifts_in_r²SCAN_of_the_cell's_95_O": {"mean_change_from_the_perfect_film_of_the_11_within_4_Å_eV": 0.15, "greatest_eV": {"here": 0.95, "at_the_same_sites_in_the_perfect_film": 0.98}, "number_over_+0.8_eV": {"here": 2, "at_the_same_sites_in_the_perfect_film": 2}}, "rough_addition_to_the_shifts_beside_the_defect_if_it_were_alone,_with_no_background_or_free_carriers,_as_a_point_charge_in_the_film's_calculated_static_permittivity_eV": 0.18, "mean_seconds_for_one_hole_on_16_vCPUs,_with_the_last_two_starting_from_r²SCAN's_orbitals": {"the start in PBEsol": 275, "r²SCAN": 454, "LAK": 525, "HSE06": 2664}, "run_times": ["r²SCAN ground state, with core levels and field gradients, in VASP, 2 runs (168 atoms): 420 to 848 s each on 16 vCPUs (AMD EPYC, Intel Xeon).", "single points with a core hole in r²SCAN, then LAK, then HSE06, in VASP, 2 runs (168 atoms): 2,870 to 4,970 s each on 16 vCPUs (AMD EPYC, Intel Xeon).", "LAK ground state, with core levels and field gradients, in VASP (168 atoms): 784 s on 16 vCPUs (AMD EPYC).", "HSE06 ground state, with core levels and field gradients, in VASP (168 atoms): 3,595 s on 16 vCPUs (AMD EPYC)."]}